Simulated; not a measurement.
{"formula": "PbZrO4", "space_group": "I4_1/a", "property": "point defect", "of": {"defect": "Pb vacancy"}, "method": {"name": "r²SCAN supercell at one k-point, searched from several starting structures in PBEsol, corrected for its size, and set against HSE06's band edges", "program": "VASP 6.6.1, with our DFT code for the band edges and the permittivity, and pydefect 0.10.1 for the correction"}, "notes": ["The remaining notes are on the crystal's structure and ground state.", "The gap in r²SCAN is typically 20 to 30% too narrow, by our tests."], "caution": "Some of these results are doubtful; see the notes after them.", "structure": {"origin_choice": 2, "cell": {"a": 5.209, "c": 10.763}, "sites": [["Pb", "4a", 0, 0.25, 0.125], ["Zr", "4b", 0, 0.25, 0.625], ["O", "16f", 0.2166, 0.0267, 0.7816]], "relaxed_in": "r²SCAN", "starting_structure": "a calculated one from the Open Quantum Materials Database"}, "values": {"host_band_gap_eV": 2.97, "stable_charges": null, "transition_levels": [{"charges": "+4/+2", "above_valence_band_eV": null, "below_conduction_band_eV": null}, {"charges": "+2/+1", "above_valence_band_eV": null, "below_conduction_band_eV": null}, {"charges": "+1/0", "above_valence_band_eV": 1.77, "below_conduction_band_eV": 1.2}, {"charges": "0/-1", "above_valence_band_eV": 1.85, "below_conduction_band_eV": 1.12}, {"charges": "-1/-2", "above_valence_band_eV": null, "below_conduction_band_eV": null}, {"charges": "-2/-4", "above_valence_band_eV": null, "below_conduction_band_eV": null}], "formation_energy_with_fermi_level_at_valence_band_top_eV": {"+4": -2.42, "+3": -0.65, "+2": null, "+1": 1.73, "0": 3.51, "-1": 5.35, "-2": null, "-4": 11.03}, "formation_energy_with_fermi_level_in_mid_gap_eV": null, "growth_for_these_energies": {"chemical_potentials_from_elements_at_0_K_eV": {"Pb": -2.38}, "in_equilibrium_with": ["the phases into which the crystal would decompose, in its place", "solid PbO₂ from the Materials Project", "solid Pb₃O₄ from the Materials Project"]}, "unpaired_electrons": {"+4": 0, "+2": 0, "+1": 1, "0": 0, "-1": 1, "-2": 0, "-4": 0}, "capture_of_a_carrier": {"charge_before": 3, "captures": "hole", "zero_phonon_line_eV": 1.77, "relaxation_energy_eV": 1.72, "mean_phonon_energy_meV": null, "huang_rhys_factor": null, "classical_barrier_to_nonradiative_capture_eV": null, "emission_peak_if_radiative_eV": null, "emission_width_at_300_K_eV": null}}, "ground_state": {"method": "r²SCAN", "program": "our DFT code", "energy_above_hull_meV_per_atom": 47, "magnetic_order": "none"}, "notes_on_the_results": {"notes": ["Charges from +4 to −4 were calculated, in a supercell of 60 atoms whose images lie 9.8 Å apart. There, at one mean-value k-point, away from Γ, VASP relaxed 67 defect structures with PBEsol, and then, with r²SCAN, the best at each charge that the defect held. A relaxation stops, often at its first step in the second functional, once it is predicted to gain under 4 meV more in the first or 8 meV in the second, and that gain is counted. One that runs out of steps may have up to 50 meV left. The size correction (after Kumagai and Oba) uses a static permittivity taken as 172 to 197 by axis. In our DFT code's perturbation theory with r²SCAN a polar vibration is too near zero in frequency to fix the permittivity, and that vibration is taken as real and very soft.", "Aligned by the mean electrostatic potential, HSE06's valence-band top lies 0.67 eV below r²SCAN's, and its conduction-band bottom 0.26 eV above r²SCAN's, whose gap is 2.05 eV with the supercell's settings. These values leave out spin–orbit coupling, which widens the ground state's gap by 0.02 eV. Unless it is said below, a deep level stays put while those edges move, so its depth changes by that edge's shift.", "At a charge of −4, its 4 nearest O (at first 2.09 Å away) move about 0.25 Å outwards. At a charge of −1, with one unpaired electron and 89% of the atoms' spin on two O, one O atom nearby moves 1.2 Å, and then has 1 O at 1.31 Å, while one other O atom moves 0.9 Å. At a charge of 0, one O atom nearby moves 2.6 Å, into the empty site, and then has 2 O at 1.44 Å. At a charge of +1, with one unpaired electron and 76% of the atoms' spin on two O, one O atom nearby moves 2.5 Å, into the empty site, and then has 2 O at 1.34 to 1.38 Å. At a charge of +4, one O atom nearby moves 1.2 Å away from the site, and then has 1 O at 1.43 Å, while 3 other O atoms move 1.1 to 1.2 Å away from the site, and 8 atoms have between them formed 4 O–O bonds of 1.43 Å.", "At a charge of +2 it or the atoms near it can rearrange, but the best such structure that was found misses being stable by 0.46 eV where it comes nearest: one O atom nearby moves 1.3 Å away from the site, and then has 1 O at 1.43 Å, while 3 other O atoms move 0.8 to 1.3 Å, and 6 atoms have between them formed 3 O–O bonds of 1.44 Å.", "By these energies the crystal can't form from O₂ at 1000 K and 1 bar (−1.10 eV for O), so, of the growths that its competing phases allow, the one that needs the least of that gas is taken, whether or not it is the best. These energies put the crystal 47 meV per atom above its competing phases of other formulas, so it is taken as level with them, which narrows the chemical potentials' range or fixes them.", "At a charge of +3 the defect can capture a hole from the valence-band top, which frees 1.77 eV. The atoms then rearrange, by 20.6 amu^½ Å in mass-weighted distance, and give 1.72 eV to phonons, so the emission peaks at 0.05 eV. Of that relaxation, 0.20 eV is the correction for the cell's size, mostly for the ions' polarisation beyond it. The motion and its forces are only those within the cell. An atom moves by 1.5 Å or more, so that distance is too long if a like site lies nearer. By the forces that set off that motion, the phonons' mean energy is 22 meV, and so the Huang–Rhys factor is 78. That makes the band 0.46 eV wide at half its height in the cold, and 0.72 eV at 300 K. The two states' parabolas cross 0.00 eV up, which is the classical barrier to capture without light. Any error in HSE06's gap passes into these energies. This capture is at the level (+4/+3), 1.77 eV above the valence-band top and 1.20 eV below the conduction-band bottom. That isn't among the levels above, since the state at a charge of +3 misses being stable by 0.39 eV where it comes nearest. In that state, with one unpaired electron and 62% of the atoms' spin on one O, one O atom nearby moves 2.5 Å, into the empty site, and then has 2 O at 1.40 to 1.48 Å, while one other O atom moves 1.4 Å, and 4 atoms have between them formed 3 O–O bonds of 1.40 to 1.48 Å. One pair of parabolas doesn't describe so long a move, so the phonons' energy, the Huang–Rhys factor and the barrier can't be trusted. By these energies so much of what the capture frees goes to phonons that it would hardly give light, so its peak and width are only for information. In our tests in GaN, this method's emission peaks were 0.15 to 0.9 eV too low.", "At a charge of +4 and −1 at least one starting structure didn't settle, or rearranged the whole cell, and is left out. At a charge of −2 or above, the vacancy's holes can bond the anions around it in many ways. So further starting structures brought those anions together, or moved one towards the empty site. The most promising new structures, if any, were also relaxed in r²SCAN, and count where it finds them clearly lower. A still lower one isn't ruled out.", "The closed shell at a charge of +2 came out unstable beside a stable open one, from whose structure it wasn't started. So a lower form or spin of it may have been missed, and its energy and levels aren't settled. The closed shell at a charge of −2 came out unstable beside a stable open one, from whose structure it wasn't started. So a lower form or spin of it may have been missed, and its energy and levels aren't settled. That charge may be the lowest in mid-gap, so the energy there isn't settled.", "These numbers aren't settled, and are only for information. The charges that came out stable are +4, +1, 0, −1 and −4. With the Fermi level at the valence-band top, the formation energy came out at 0.81 eV at a charge of +2 and 7.37 eV at −2. Counted from the valence-band top, the runs put the level (+4/+1) at 1.38 eV and the level (−1/−4) at 1.89 eV. In mid-gap the formation energy came out at 3.22 eV.", "With the Fermi level at the valence-band top, the formation energy is 10.77 eV at a charge of −3. By these runs that charge is never stable.", "With the Fermi level less than 0.60 eV above the valence-band top, or less than 0.21 eV below the conduction-band bottom, its energy is below zero, so it would form until it had pushed the Fermi level back.", "The size correction reaches 2.0 eV, so the energy at a charge of +4 and −4 is less sure. The charge 0 is stable by only 0.04 eV, which is within this method's error, so it may not be stable at all. Its structure at a charge of −2 isn't described here, and may differ by bonds that are broken or made. Only the nearest neighbours are listed, so longer bonds may be left out. In such a compound of Pb, HSE06's gap may be too wide as well as too narrow, and the levels' depths err with it. The edges' error also passes into the formation energies of charged states, and of those with a shallow or localised carrier."], "on_the_method": {"known_error": "This sort of defect wasn't checked systematically, but donors' levels deeper than 0.1 eV were 0.4 eV from measured ones on average, and anion vacancies' 0.6 eV; formation energies were 0.5 eV off for Schottky and Frenkel pairs, nearly all in halides, and a like calculation of neutral oxygen vacancies was 0.8 eV off."}}, "run_times": {"this_property": ["Our DFT code, r²SCAN single point (12 atoms, 75 k-points): 10 s on 4 vCPUs (Intel Xeon 6975P-C).", "Our DFT code, HSE06 single point (12 atoms, 75 k-points): 20 s on 16 vCPUs (AMD EPYC).", "Our DFT code, r²SCAN single point with band energies (12 atoms, 128 k-points, bands at 4 k-points): 8 s on 4 vCPUs (AMD EPYC).", "Our DFT code, r²SCAN DFPT Γ-point phonons, permittivity and Born charges with their ground state (12 atoms, 5×5×5 k-mesh, further k-points of its own for the field's response): 4 s on one H100 GPU.", "Our DFT code, r²SCAN DFPT Γ-point phonons with their ground state (12 atoms, 432 k-points): 5 s on one H100 GPU.", "pydefect, finite-size charge corrections, 72 runs: 2 to 3 s each on 4 vCPUs, summing to 2.5 min.", "Its runs, timed or not, include those on the perfect crystal, and any on an element, but not those behind its hull of competing phases."]}}